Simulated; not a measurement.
{"formula": "RbMgH3", "space_group": "R-3m", "property": "refractive index and optical absorption", "method": {"name": "r²SCAN by independent particles, moved to HSE06's gap, without excitons, local fields, phonons or spin–orbit coupling", "program": "dft", "known_error": "In our tests on 54 crystals with direct gaps over 1.2 eV, it missed the refractive index measured below the gap by 3% on average, while Abbe numbers were about a quarter too high, and absorption near the edge was often only half the measured."}, "notes": ["The onsets share the error of HSE06's gap. In our tests on 150 semiconductors to which it gave 1 to 4 eV, HSE06 missed the measured gap by 0.3 eV on average, and was up to about 1 eV too narrow in ionic ones.", "Coordinates of k are in the reciprocal axes of the conventional cell.", "The remaining notes are on the crystal's structure and ground state.", "The gap in r²SCAN is typically 20 to 30% too narrow, by our tests."], "caution": "The crystal's structure or ground state is in some doubt; see the notes after the results.", "values": {"refractive_index_at_long_wavelengths": 1.74, "electronic_permittivity": 3.01, "refractive_index_at_589_nm": 1.78, "refractive_index_at_589_nm_by_polarisation": {"across c": 1.77, "along c": 1.79}, "birefringence_at_long_wavelengths": 0.013, "birefringence_at_589_nm": 0.016, "abbe_number": 25, "onset_of_direct_absorption_at_1_per_μm_eV": 4.81, "onset_above_band_gap_eV": 0.98, "onset_of_direct_absorption_at_10_per_μm_eV": 5.61, "direct_absorption_at_589_nm_per_μm": 0, "efficiency_of_an_ideal_solar_cell_0.5_μm_thick_by_direct_absorption_percent": 0.0}, "structure": {"cell": {"a": 5.975, "c": 22.001}, "sites": [["Rb", "3a", 0, 0, 0], ["Rb", "6c", 0, 0, 0.2143], ["Mg", "3b", 0, 0, 0.5], ["Mg", "6c", 0, 0, 0.3788], ["H", "9e", 0.5, 0, 0], ["H", "18h", 0.1428, 0.8572, 0.5589]], "relaxed_in": "r²SCAN", "starting_structure": "a calculated one from the Alexandria database"}, "ground_state": {"method": "r²SCAN", "program": "dft", "energy_above_hull_meV_per_atom": 6, "magnetic_order": "none"}, "notes_on_the_results": {"notes": ["Every transition is moved up by 0.46 eV, which makes the least direct gap 4.47 eV, as in HSE06. The band gap in HSE06 is 3.83 eV, and without phonons nothing is absorbed between the two.", "The transition across r²SCAN's least direct gap, at a point near k = (0.02, 0, 1.18), is weak: its Kane energy 2|p|²/m is 0.20 eV, as a mean over polarisations (0.30 across c and 0.00 along c). That is summed over the 2 transitions within about 0.03 eV of the lowest. The first transition at that point whose mean Kane energy is 1 eV or more lies 1.48 eV higher.", "Direct absorption that is under 1 per μm, but can still matter in a thick piece, begins at the least direct gap of 4.47 eV.", "Some polarisation reaches 1 per μm at 4.68 eV, and at 5.30 eV all of them do, a spread of 0.62 eV. By axis, it is first reached at 4.68 eV across c and 5.30 eV along c.", "Up to 11 eV, the mean ε₂, smoothed by 0.1 eV, has a peak of 8.0 at 7.1 eV.", "The remaining notes are on the crystal's structure and ground state.", "The crystal lies 6 meV per atom above another structure of this formula, one from the Materials Project in space group P6_3/mmc."]}, "run_times": {"this_property": ["HSE06 single point with band energies (15 atoms, 25 k-points, bands at 4 k-points): 13 s on 16 vCPUs (Intel Xeon).", "r²SCAN single point with independent-particle optics (15 atoms, 108 k-points, 81 bands, k·p interpolation between the k-points): 38 s on 4 vCPUs (Intel Xeon).", "r²SCAN single point with independent-particle optics (15 atoms, 108 k-points, 1 k-point for the optics, 28 empty bands): 9 s on 4 vCPUs (Intel Xeon).", "Together these used 6.6 vCPU-minutes."]}}